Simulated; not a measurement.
{"series": "Defects on Zn's site in ordered InGaZnO4, at a charge of −1, as scatterers of heat", "what_changes": "the guest", "about": "These values are gathered from the members' own records, and the series may have further members that aren't given here. A pair of members is compared in the methods that have both. The methods disagree on it if two put it in opposite orders, each by more than any stated margin, and it's otherwise too close to tell if one is within that margin. Signs are counted likewise. A percentage is null where the mean size is within the margin. Agreement between methods doesn't show that they're right.", "quantities": [{"quantity": "the thermal resistivity that 1e20 defects per cm³ add at 300 K, in m K/kW", "methods_and_checks": ["Each value is from VASP's force constants in that method, our T-matrix for one defect, and phono3py's Boltzmann equation, with our own sum over the three lowest branches. HSE06 and PBEsol take part of their force constants from r²SCAN, so the three aren't independent. Scattering by free carriers is left out, and for dopants that give them the measured added resistivity is typically four times r²SCAN's. For other impurities r²SCAN's is typically off by a factor of 1.6, either way. Both missed our pass mark of 1.5. Defects nearly always lower the conductivity, so the tally of signs says little here."], "members": [{"member": "Li", "r²SCAN": 4.44, "HSE06": 4.21, "PBEsol": 4.54}, {"member": "Na", "r²SCAN": 3.44, "HSE06": 3.31, "PBEsol": 3.61}], "agreement": {"all methods": {"on_each_member's_sign": {"agree": 2, "disagree": 0}, "on_each_pair's_order": {"agree": 1, "disagree": 0}}, "HSE06 against r²SCAN": {"on_each_member's_sign": {"agree": 2, "disagree": 0}, "on_each_pair's_order": {"agree": 1, "disagree": 0}, "mean_difference": -0.18, "mean_absolute_difference_as_percent_of_the_mean_size": 4.6, "mean_absolute_difference_in_changes_between_members_as_percent_of_their_mean_size": 10.0}, "PBEsol against r²SCAN": {"on_each_member's_sign": {"agree": 2, "disagree": 0}, "on_each_pair's_order": {"agree": 1, "disagree": 0}, "mean_difference": 0.135, "mean_absolute_difference_as_percent_of_the_mean_size": 3.4, "mean_absolute_difference_in_changes_between_members_as_percent_of_their_mean_size": 7.0}}}, {"quantity": "the fall in the conductivity, as a mean over directions, at 300 K with 1e20 defects per cm³, in per cent", "methods_and_checks": ["Each value is from VASP's force constants in that method, our T-matrix for one defect, and phono3py's Boltzmann equation, with our own sum over the three lowest branches. HSE06 and PBEsol take part of their force constants from r²SCAN, so the three aren't independent. Scattering by free carriers is left out, and for dopants that give them the measured added resistivity is typically four times r²SCAN's. For other impurities r²SCAN's is typically off by a factor of 1.6, either way. Both missed our pass mark of 1.5. Defects nearly always lower the conductivity, so the tally of signs says little here."], "members": [{"member": "Li", "r²SCAN": 9.9, "HSE06": 9.7, "PBEsol": 9.6}, {"member": "Na", "r²SCAN": 7.8, "HSE06": 7.8, "PBEsol": 7.8}], "agreement": {"margin": 1.0, "all methods": {"on_each_member's_sign": {"agree": 2, "disagree": 0}, "on_each_pair's_order": {"agree": 1, "disagree": 0}}, "HSE06 against r²SCAN": {"on_each_member's_sign": {"agree": 2, "disagree": 0}, "on_each_pair's_order": {"agree": 1, "disagree": 0}, "mean_difference": -0.1, "mean_absolute_difference_as_percent_of_the_mean_size": 1.1, "mean_absolute_difference_in_changes_between_members_as_percent_of_their_mean_size": 9.5}, "PBEsol against r²SCAN": {"on_each_member's_sign": {"agree": 2, "disagree": 0}, "on_each_pair's_order": {"agree": 1, "disagree": 0}, "mean_difference": -0.15, "mean_absolute_difference_as_percent_of_the_mean_size": 1.7, "mean_absolute_difference_in_changes_between_members_as_percent_of_their_mean_size": 14.3}}}, {"quantity": "the guest's mean stiffness against being moved alone, as a change in per cent from that of the atom that it replaces", "methods_and_checks": ["Each value is from VASP's force constants in that method, our T-matrix for one defect, and phono3py's Boltzmann equation, with our own sum over the three lowest branches. HSE06 and PBEsol take part of their force constants from r²SCAN, so the three aren't independent. Scattering by free carriers is left out, and for dopants that give them the measured added resistivity is typically four times r²SCAN's. For other impurities r²SCAN's is typically off by a factor of 1.6, either way. Both missed our pass mark of 1.5."], "members": [{"member": "Li", "r²SCAN": -61.0, "HSE06": -64.0, "PBEsol": -62.0}, {"member": "Na", "r²SCAN": -32.0, "HSE06": -36.0, "PBEsol": -35.0}], "agreement": {"margin": 2.0, "all methods": {"on_each_member's_sign": {"agree": 2, "disagree": 0}, "on_each_pair's_order": {"agree": 1, "disagree": 0}}, "HSE06 against r²SCAN": {"on_each_member's_sign": {"agree": 2, "disagree": 0}, "on_each_pair's_order": {"agree": 1, "disagree": 0}, "mean_difference": -3.5, "mean_absolute_difference_as_percent_of_the_mean_size": 7.5, "mean_absolute_difference_in_changes_between_members_as_percent_of_their_mean_size": 3.4}, "PBEsol against r²SCAN": {"on_each_member's_sign": {"agree": 2, "disagree": 0}, "on_each_pair's_order": {"agree": 1, "disagree": 0}, "mean_difference": -2.0, "mean_absolute_difference_as_percent_of_the_mean_size": 4.3, "mean_absolute_difference_in_changes_between_members_as_percent_of_their_mean_size": 6.9}}}]}